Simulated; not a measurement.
{"formula": "LaNi5Sn2", "space_group": "Immm", "property": "relaxed structure and formation energy", "method": {"name": "r²SCAN", "program": "dft", "known_error": "On alloys and other crystals with few anions or none in our tests, it missed measured formation enthalpies by 0.05 eV per atom and volumes by 1.5% on average. Its competing phases and elements may have used any of our builds. Put on one zero, their energies agreed within 0.13 meV per atom in nine of ten, but about one magnetic run in fifty ended in another state."}, "notes": ["The values with spin–orbit coupling rest on a further run, with no atom moved. All the others leave it out.", "The hull is built from a list of measured and predicted phases of these elements, in the same method. Most of those were relaxed by a learned potential and then loosely by DFT, which in a few left the potential's cell as it was.", "In our tests the cohesive energies of 22 transition metals missed by 0.4 eV per atom on average, and a compound carries its elements' errors in proportion.", "The states at the Fermi level are averaged over about 0.1 eV.", "A label such as Ni1 counts that element's sites, in the structure's order.", "The formation energy is relative to double hcp La, ferromagnetic fcc Ni and grey Sn.", "Our list of phases has no other structure of this formula, so none was compared.", "r²SCAN puts grey tin, the reference for Sn, about 0.1 eV per atom too far below white tin, the metal (against the real difference in Mehl et al., arXiv:2010.07168). So a metal's formation energy can be about 0.1 eV too high for each Sn atom, as our fit to measured intermetallics also finds, with a wide scatter. That changes its energy above the hull only where elemental Sn is a competing phase."], "structure": {"cell": {"a": 3.919, "b": 6.438, "c": 10.516}, "sites": [["La", "2a", 0, 0, 0], ["Ni", "2d", 0.5, 0, 0.5], ["Ni", "8l", 0, 0.1836, 0.3856], ["Sn", "4j", 0.5, 0, 0.2611]], "relaxed_in": "r²SCAN", "before_relaxation": {"source": "a guess, made by putting other elements into a known structure and scaling its cell", "space_group": "Immm", "cell": {"a": 3.928, "b": 6.923, "c": 9.79}, "sites": [["La", "2a", 0, 0, 0], ["Ni", "2d", 0.5, 0, 0.5], ["Ni", "8l", 0, 0.1847, 0.3583], ["Sn", "4j", 0.5, 0, 0.2559]]}}, "values": {"formation_energy_eV_per_atom": -0.213, "energy_above_hull_meV_per_atom": 148, "cohesive_energy_eV_per_atom": 4.43, "band_gap_eV": 0.0, "states_at_fermi_level_per_eV_per_atom": 0.86, "unenhanced_sommerfeld_coefficient_mJ_per_K2_per_mol_of_atoms": 2.02, "density_g_per_cm3": 8.38, "volume_Å3_per_atom": 16.58, "magnetic_order": "none", "formation_energy_with_spin_orbit_eV_per_atom": -0.214, "band_gap_with_spin_orbit_eV": 0.0, "states_at_fermi_level_with_spin_orbit_per_eV_per_atom": 0.86, "dimensions_of_bonding": 3, "is_polar": false, "nearest_neighbours_Å": {"Ni–Ni": 2.36, "Ni–Sn": 2.51, "La–Ni": 3.07}, "neighbours": {"La": "10 Ni (8 at 3.07 and 2 at 3.22 Å), 4 Sn at 3.37 Å and 2 La at 3.92 Å", "Ni1": "2 Sn at 2.51 Å, 8 Ni at 2.59 Å and 2 La at 3.22 Å", "Ni2": "4 Ni (1 at 2.36, 1 at 2.41 and 2 at 2.59 Å), 3 Sn (1 at 2.56 and 2 at 2.64 Å) and 2 La at 3.07 Å", "Sn": "7 Ni (1 at 2.51, 2 at 2.56 and 4 at 2.64 Å) and 2 La at 3.37 Å"}, "shortest_distances_of_other_pairs_Å": {"Sn–Sn": 3.78}, "lowest_mixture_of_other_formulas": [{"formula": "LaNi2Sn2", "space_group": "P2_1/m", "share_of_atoms": 0.625, "formation_energy_eV_per_atom": -0.578, "structure_is_from": "OQMD"}, {"formula": "Ni", "share_of_atoms": 0.375}], "energy_above_that_mixture_meV_per_atom": 148}, "notes_on_the_results": {"notes": ["DFT reaches this structure both by itself and after a learned potential has taken the relaxation's first steps. No distortion of lower symmetry was looked for, except any that an order of spins or orbitals brings, so the crystal may be unstable against one.", "No lower state came from starting with parallel or opposed spins. The first, coarse run had moments, which died in the relaxation."]}, "run_times": {"relaxation_and_ground_state": ["The learned potential PET-OMat, first guess at the structure, which DFT may not use (8 atoms): 11 s on 4 vCPUs (AMD EPYC).", "r²SCAN single point, 15 runs (8 atoms): from 12 s (240 k-points, light settings) to 34 s (240 k-points, spin-polarised, light settings) on 4 vCPUs (AMD EPYC), summing to 6.1 min.", "r²SCAN single point, 2 runs (16 atoms, 120 k-points, spin-polarised, light settings): 9 to 10 s each on 16 vCPUs (AMD EPYC).", "r²SCAN relaxation, 4 runs (8 atoms, spin-polarised): from 15 s to 18 s (both of those: 135 k-points, 8 steps) on 16 vCPUs (AMD EPYC), summing to 65 s.", "r²SCAN relaxation (8 atoms, 120 k-points, 3 steps): 12 s on 4 vCPUs (AMD EPYC).", "r²SCAN single point with band energies (8 atoms, 320 k-points, bands at 281 k-points): 12 s on 16 vCPUs (AMD EPYC).", "r²SCAN single point with density of states (8 atoms, 135 k-points, 1,080-point k-mesh for the density of states): 23 s on 4 vCPUs (AMD EPYC).", "r²SCAN+SOC single point with density of states (8 atoms, 135 k-points, 1,080-point k-mesh for the density of states): 24 s on 16 vCPUs (AMD EPYC).", "Together these used 59 vCPU-minutes."]}}